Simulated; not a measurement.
{"molecule": "InH2Ph", "what": "The cross section and rate for the ionisation of dihydrido(phenyl)indium by electrons, with its polarisability, in the gas", "formula": "C6H7In", "ligands": {"Ph": "phenyl"}, "about": "Each species is calculated as one molecule in vacuum, in its lowest form found. Molecules are chosen to fill series, and some have never been made.", "series": ["The ions of MH2Ph, in the gas", "The ions of InPhX2, in the gas", "The ions of InH2X, in the gas"], "method": {"structure": "The lowest form found of the neutral, a singlet, from starts that the learned potential OrbMol-v2 proposed. It was relaxed in ωB97X-D3(BJ), in PySCF.", "cross_section": "The binary-encounter-Bethe (BEB) model of Kim and Rudd (Phys. Rev. A 50, 3954), a formula with no fitted constant, on the binding and kinetic energies of Hartree–Fock orbitals from PySCF 2.15.1. Those are in def2-TZVP. The level with the largest share (100%) of the orbital that ωB97X-D3(BJ)'s ion lacks is moved to ωB97M-V's vertical ionisation energy, as is any that lies above that, and the others keep Hartree–Fock's energies, which are often too deep. The rates depend strongly on those levels, so they're rougher than the peak. It's the total over all the ions that a collision gives, but leaves out excitation followed by autoionisation. Orbitals of like energies are listed together. Atoms beyond Ne have that basis uncontracted, and SBKJC core potentials, after Huo and Kim (Chem. Phys. Lett. 319, 576). Ionisation from those cores is left out.", "on_G₀W₀'s_levels": "The same sum, on ωB97X-D3(BJ)'s orbitals in that basis, with their binding energies from PySCF's G₀W₀ (density-fitted, by analytic continuation), and with no level moved. Each estimates a band of the photoelectron spectrum, without spin–orbit coupling, though beyond about 20 eV a real band often breaks up into satellites. Levels that DFT puts deeper than 40 eV only keep DFT's energies, and are marked so. A level's make-up is Löwdin's, in the free atoms' orbitals.", "dipole_and_polarisability": "ωB97M-V without its VV10 term, in PySCF, with all electrons in x2c-TZVPPall and diffuse functions. The polarisability is the electronic part alone, from the dipole in small static fields."}, "checks_against_measurements": ["On 13 measured peak cross sections of main-group molecules (etchants, CO2 and halides of Si, Ga, Ge and Sn), BEB on Hartree–Fock's levels is off by a mean of 1.54 Å² (20.6%), and it misses the limits that were set beforehand (20% in values, 50% in their differences, and 85% of those with the right sign). Its mean signed error is -9.8%, and its largest is 3.71 Å². Its differences between related molecules are 38% off, and 10 of the 11 that are clearly not zero have the right sign. On those 13, BEB on G₀W₀'s levels is off by 22.7%, and misses the limits too. On 7 more (alcohols, oxides of nitrogen and C2H2), which are too few to judge, the two are off by 12.5% and 20.6%, or 16.1% and 19.5% with a rough value for SiMe4.", "The rates, and the cross sections away from the peak, aren't checked.", "On 240 measured photoelectron bands up to 20 eV, of 50 small closed-shell molecules with no metal (matched in order), G₀W₀ is off by a mean of 0.24 eV (1.6%) and at most 1.0 eV, which passes the limit of 3% that was set beforehand. On 58 measured first bands of closed shells, many with heavy atoms, G₀W₀ is off by a mean of 0.15 eV (1.3%) and at most 0.5 eV, which passes the limit of 3% that was set beforehand. Radicals' aren't checked.", "On 16 measured polarisabilities (of hydrides, halides, three metallocenes and OsO4), ωB97M-V is off by a mean of 0.31 Å³ (3.6%), which passes the limit of 6% that was set beforehand, as do its trends. It had no case like this one, so this counts as unchecked."], "vertical_ionisation_energy_eV": {"ωB97M-V": 9.11, "PBE0-D3(BJ)": 9.09, "r²SCAN-D4": 8.97, "B2GP-PLYP-D3(BJ)": 9.18, "CCSD(T)": 9.27}, "Hartree–Fock_orbitals_[binding_eV,kinetic_eV,electrons]": [[9.1, 27.5, 4, "moved to the ionisation energy"], [10.5, 34.6, 2], [11.0, 18.5, 2], [13.3, 37.4, 2], [13.6, 23.6, 2], [14.0, 27.4, 2], [15.4, 27.2, 2], [15.8, 32.2, 2], [16.8, 39.6, 2], [17.0, 34.0, 2], [18.9, 25.9, 2], [22.1, 39.6, 4], [27.0, 65.6, 2], [27.4, 57.0, 2], [27.8, 122.8, 4], [27.9, 107.2, 6], [31.1, 39.4, 2], [97.2, 89.6, 6], [144.5, 59.7, 2], [305.7, 435.9, 12]], "BEB_cross_section_Å²": {"10 eV": 0.321, "12 eV": 1.37, "15 eV": 3.33, "20 eV": 6.95, "30 eV": 12.1, "50 eV": 16.4, "70 eV": 17.3, "100 eV": 16.8, "200 eV": 13.4, "500 eV": 7.99, "1000 eV": 4.89}, "its_peak": {"eV": 73, "Å²": 17.3}, "BEB_rate_coefficient_for_Maxwellian_electrons_m³_per_s": {"kT = 2 eV": {"value": 6.5e-16, "with_the_methods'_highest_and_lowest_ionisation_energies": [6.1e-16, 7e-16]}, "kT = 3 eV": {"value": 4.6e-15, "with_the_methods'_highest_and_lowest_ionisation_energies": [4.4e-15, 4.8e-15]}, "kT = 5 eV": {"value": 2.7e-14, "with_the_methods'_highest_and_lowest_ionisation_energies": [2.6e-14, 2.7e-14]}, "kT = 10 eV": {"value": 1.3e-13, "with_the_methods'_highest_and_lowest_ionisation_energies": [1.2e-13, 1.3e-13]}}, "on_G₀W₀'s_levels": {"G₀W₀_levels_[binding_eV,kinetic_eV,electrons,make-up]": [[9.2, 29.7, 4, "98% C 2p"], [9.7, 35.9, 2, "56% C 2p, 21% H 1s"], [10.5, 19.6, 2, "66% H 1s, 28% In 5p"], [12.1, 38.1, 2, "69% C 2p, 29% H 1s"], [12.5, 25.1, 2, "95% C 2p"], [13.0, 32.1, 2, "50% C 2p, 33% H 1s"], [14.3, 24.8, 2, "38% C 2p, 31% In 5s"], [14.4, 33.1, 2, "72% C 2p, 25% H 1s"], [14.9, 39.8, 2, "95% C 2p"], [15.4, 34.6, 2, "38% C 2p, 37% H 1s"], [17.1, 26.1, 2, "61% C 2p, 26% H 1s"], [19.3, 40.4, 4, "52% C 2p, 30% C 2s"], [23.2, 76.9, 2, "42% In 4d, 33% C 2s"], [23.7, 64.6, 2, "41% C 2s, 29% In 4d"], [23.8, 96.3, 2, "68% In 4d"], [24.3, 110.2, 2, "87% In 4d"], [24.4, 92.5, 2, "66% In 4d, 21% C 2s"], [24.4, 121.4, 4, "100% In 4d"], [26.2, 40.0, 2, "71% C 2s"], [85.0, 89.9, 6, "100% In 4p", "DFT's"], [128.2, 60.5, 2, "99% In 4s", "DFT's"], [279.7, 435.4, 12, "99% C 1s", "DFT's"]], "BEB_cross_section_Å²": {"10 eV": 0.312, "12 eV": 1.5, "15 eV": 3.87, "20 eV": 8.08, "30 eV": 13.9, "50 eV": 18.6, "70 eV": 19.4, "100 eV": 18.8, "200 eV": 14.9, "500 eV": 8.85, "1000 eV": 5.41}, "its_peak": {"eV": 71, "Å²": 19.4}, "BEB_rate_coefficient_for_Maxwellian_electrons_m³_per_s": {"kT = 2 eV": 7.4e-16, "kT = 3 eV": 5.3e-15, "kT = 5 eV": 3.1e-14, "kT = 10 eV": 1.5e-13}, "agreement": "Its first level, at 9.20 eV, is 1% above ωB97M-V's vertical ionisation energy. Its peak is 12% above that on Hartree–Fock's levels, and its rate at kT = 3 eV is 14% above theirs."}, "in_ωB97M-V": {"dipole_moment_D": 0.7, "mean_polarisability_Å³": 16.3}, "atoms_in_ωB97X-D3(BJ)_Å": "In 0.000 0.000 0.000; H 0.664 -0.263 -1.569; H -1.700 0.098 0.270; C 2.714 0.135 1.485; C 3.584 0.271 2.569; C 3.071 0.487 3.850; C 1.690 0.566 4.043; C 0.826 0.427 2.954; C 1.320 0.210 1.655; H 3.135 -0.034 0.487; H 4.666 0.209 2.416; H 3.750 0.595 4.702; H 1.286 0.735 5.046; H -0.254 0.491 3.124", "run_times": ["ωB97X-D3(BJ) relaxations of a neutral species, with its vibrations, and its single points in four functionals and with spin–orbit coupling, and its ions at that structure, its Hartree–Fock orbitals and its dipole in small fields, in PySCF (14 atoms): 535 s on 8 vCPUs (AMD EPYC).", "ωB97X-D3(BJ) single points of a neutral and its cation, with the neutral's Hartree–Fock orbitals and G0W0 levels, in PySCF (14 atoms): 177 s on 8 vCPUs (Intel Xeon)."]}